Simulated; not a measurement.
{"material": "amorphous SiO₂/largely crystalline HfO₂ with an oxide layer of 50% Bi and 50% Rb", "family": "dipole layers between amorphous silica and largely crystalline hafnia", "design": {"dopant": "Rb", "codopant": "Bi", "share": 50}, "added_cations_1e14_per_cm2": {"Bi": 3.63, "Rb": 3.63}, "method": "Learned potentials made this structure. NEP89 quenched the two films, and PET-MAD relaxed them, and then, with every mass set to 25 u, melted the middle of the stack at 5000 K, held it at 3200 K for 4.5 ps, cooled it to 1400 K in 9 ps and then to 100 K, and relaxed it. r²SCAN at 500 eV (PAW, Γ point, dipole correction) then relaxed it for up to 12 steps, towards 0.12 eV/Å. Atoms tagged 0 stayed where the potentials put them, and those tagged 2 moved as one body. The undoped stacks' and crystalline oxides' values were calculated beforehand in the DFT code, with the same PAW files. A threshold shift is the vacuum step of a blank, which is the same stack with a layer of HfO₂, less this stack's.", "check_against_measurements": "This method missed its check: for six elements, differences between mean shifts were 0.32 V off, where 0.25 was allowed and predicting no change gives 0.44. That supports a large change's direction, and not its size. The other quantities are unchecked. No measured shift was compared for Bi. No measured shift was compared for Rb.", "limits": "There is no silicon channel, gate metal or fixed charge, and the layer was put at the interface by hand. The potentials have no explicit long-range electrostatics. PET-MAD's energies favour large dipoles more than r²SCAN's do, so it probably exaggerates differences between layers. The slab's free faces can set its gap. The melt's height is fixed by an assumed volume for each oxide, which the added thickness mostly repeats.", "note": "This is one small glass. Its step scatters from glass to glass by 0.6 to 1.2 V, depending on the layer, so only the mean of many is a prediction. A state's shares are as the DFT code divides it among the atoms, and another division would give other shares.", "zero_of_the_shifts": "The blank only adds HfO₂ to HfO₂, which should shift nothing, yet its vacuum step lies 0.26 ± 0.05 V from that of the stack with no layer, for an unknown cause. So the zero of these shifts is unsure by about that much, and those from the blank were mostly more negative than the measured ones.", "threshold_shift_of_all_cells_V": {"mean": -1.422, "standard_error": 0.084, "cells": 125, "mean_from_the_stack_with_no_layer": -1.171}, "r2SCAN": {"vacuum_step_hafnia_less_silica_eV": 0.383, "slab_gap_eV": 3.679, "highest_filled_state_shares": {"Si": 0.0, "O": 0.94, "Hf": 0.04, "Rb": 0.0, "Bi": 0.02}, "lowest_empty_state_shares": {"Si": 0.28, "O": 0.62, "Hf": 0.0, "Rb": 0.02, "Bi": 0.08}, "threshold_shift_V": -1.623, "largest_force_left_eV_per_angstrom": 0.267, "dopants": {"Bi": {"effective_coordination_number": 3.36, "oxygen_bond_angstrom": 2.181, "share_of_its_oxygens_on_Si": 0.47, "share_of_its_oxygens_on_Hf": 0.53}, "Rb": {"effective_coordination_number": 5.48, "oxygen_bond_angstrom": 3.01, "share_of_its_oxygens_on_Si": 0.74, "share_of_its_oxygens_on_Hf": 0.35}}, "Si_O_Si_bridges": 41, "oxygens_on_one_Si": 14, "O_O_bonds": 0}, "structure_from_the_learned_potentials": {"cell_angstrom": [10.5, 10.5, 30.0], "elements": "Si Si O O O O Si Si O Si Si Si O O Si O O O O O Si Si Si O Si Si O O Si Si O Si O O O O O Si Si O O O O O O O O O O O Si O Si O O O Si O O O Si O O O O O O O O Si Si O O O O O Hf Hf Hf O O O Hf O O O O O Hf O Hf O Hf O O O O Hf O O Hf O Hf Hf Hf O O Hf Hf O Hf O O O O O Hf O O O O O Hf Hf Hf O Hf O Hf O O O O O O Hf O O O O O Hf O Hf O Rb O Bi O O Bi Bi O Rb O Bi Rb Rb O O", "tags": "1110111010001000001010101001111100010000111001100100101001011110011001011121111112121222212121211222122211121122221211122121211222111122222211211111111111111111", "positions_angstrom": [[2.299, 0.271, 12.558], [8.479, 0.636, 9.352], [2.189, 5.82, 9.782], [2.651, 1.291, 7.384], [2.539, 7.256, 13.029], [10.077, 8.249, 11.881], [3.722, 8.255, 12.62], [8.625, 1.405, 6.275], [10.398, 1.957, 11.916], [2.862, 2.906, 7.315], [1.826, 6.92, 8.668], [10.411, 3.842, 6.225], [5.067, 6.924, 15.623], [6.499, 3.457, 7.548], [7.624, 4.631, 7.592], [4.256, 3.054, 6.393], [7.015, 5.874, 6.768], [8.949, 10.359, 5.852], [5.212, 7.911, 13.199], [7.37, 8.236, 5.726], [8.895, 8.363, 14.73], [3.783, 0.12, 7.422], [1.892, 4.216, 9.772], [3.461, 9.398, 6.391], [9.345, 8.262, 10.489], [7.291, 8.768, 8.933], [8.755, 1.414, 7.918], [8.158, 2.186, 12.959], [0.518, 3.622, 14.741], [9.368, 5.035, 9.893], [0.967, 10.363, 13.297], [5.906, 7.981, 14.734], [2.096, 7.242, 5.521], [6.136, 8.044, 8.043], [7.091, 1.838, 5.789], [2.902, 1.737, 12.818], [9.135, 4.276, 7.138], [0.604, 6.722, 6.009], [6.324, 7.329, 6.579], [3.176, 3.6, 8.773], [3.48, 9.78, 13.12], [9.226, 8.639, 16.274], [8.286, 1.877, 10.353], [7.843, 4.937, 9.156], [9.776, 2.42, 5.643], [7.692, 8.041, 10.317], [1.635, 8.364, 9.412], [1.421, 3.504, 6.808], [3.222, 7.095, 7.844], [0.258, 4.216, 9.4], [3.409, 7.758, 6.366], [8.639, 8.682, 7.974], [8.974, 2.647, 11.641], [4.869, 7.239, 5.857], [3.825, 8.348, 10.961], [10.0, 7.893, 5.744], [8.78, 8.806, 6.325], [2.217, 10.463, 10.944], [7.026, 10.352, 9.18], [9.011, 4.274, 11.301], [2.892, 3.369, 12.678], [7.475, 7.497, 14.542], [1.858, 3.935, 13.848], [5.224, 0.85, 7.197], [3.758, 9.966, 8.883], [4.332, 3.979, 12.714], [2.127, 3.676, 11.237], [0.204, 5.249, 5.388], [0.657, 6.54, 7.626], [2.845, 9.298, 10.039], [5.748, 2.313, 6.676], [9.443, 9.908, 9.984], [0.668, 4.179, 16.283], [9.039, 2.212, 19.757], [7.89, 2.504, 24.606], [10.14, 7.355, 14.401], [7.467, 6.02, 19.332], [5.006, 4.114, 20.51], [4.969, 7.664, 20.462], [2.858, 8.875, 17.09], [3.786, 5.688, 20.384], [2.64, 6.008, 24.6], [10.006, 7.64, 20.514], [10.331, 2.506, 24.549], [3.168, 7.995, 19.793], [7.892, 6.002, 24.601], [2.633, 9.507, 24.604], [10.285, 7.759, 22.593], [9.036, 7.755, 24.179], [0.748, 7.729, 18.87], [6.449, 9.503, 23.079], [1.032, 4.473, 19.058], [9.037, 0.752, 24.181], [0.926, 6.103, 21.01], [7.562, 4.25, 22.79], [1.121, 9.601, 20.92], [0.207, 2.045, 14.904], [3.783, 0.754, 24.179], [5.035, 0.753, 22.594], [7.564, 0.751, 22.793], [9.826, 0.912, 13.585], [5.036, 7.752, 22.592], [3.783, 7.756, 24.176], [3.786, 4.255, 24.181], [10.312, 0.712, 20.475], [5.742, 9.534, 20.825], [3.025, 5.835, 17.549], [1.2, 6.008, 23.073], [9.266, 9.342, 18.083], [6.257, 6.024, 20.98], [6.45, 6.002, 23.078], [7.563, 7.755, 22.791], [5.035, 4.254, 22.596], [10.287, 0.754, 22.593], [9.109, 9.542, 20.245], [10.332, 6.007, 24.546], [2.158, 6.121, 19.3], [7.792, 0.05, 17.745], [3.549, 0.191, 19.204], [2.313, 7.759, 22.785], [2.314, 0.758, 22.788], [9.752, 4.496, 14.208], [6.448, 2.5, 23.079], [7.511, 2.661, 18.48], [1.197, 9.508, 23.074], [0.798, 2.464, 20.976], [4.937, 0.992, 20.399], [10.327, 9.508, 24.549], [1.2, 2.507, 23.076], [2.638, 2.507, 24.605], [6.325, 2.508, 20.986], [8.796, 4.514, 18.713], [6.262, 4.294, 18.878], [6.035, 7.487, 18.789], [5.074, 9.503, 24.547], [9.036, 4.252, 24.177], [5.08, 2.503, 24.553], [5.082, 6.007, 24.552], [7.885, 9.504, 24.612], [2.314, 4.257, 22.79], [3.772, 2.65, 20.321], [10.154, 4.131, 20.351], [10.286, 4.253, 22.591], [2.116, 9.416, 18.866], [8.908, 5.93, 20.779], [5.968, 0.556, 12.734], [9.759, 6.635, 9.984], [2.933, 7.102, 15.968], [8.696, 7.512, 18.774], [0.385, 0.099, 18.517], [5.803, 9.775, 17.6], [0.483, 6.509, 12.751], [5.891, 9.462, 15.39], [6.494, 4.318, 14.296], [5.859, 1.42, 18.596], [9.211, 4.939, 16.454], [5.199, 5.655, 10.634], [2.47, 2.572, 17.736], [8.72, 9.774, 13.956], [8.025, 3.15, 16.624]]}, "structure_after_r2SCAN": {"cell_angstrom": [10.5, 10.5, 30.0], "elements": "Si Si O O O O Si Si O Si Si Si O O Si O O O O O Si Si Si O Si Si O O Si Si O Si O O O O O Si Si O O O O O O O O O O O Si O Si O O O Si O O O Si O O O O O O O O Si Si O O O O O Hf Hf Hf O O O Hf O O O O O Hf O Hf O Hf O O O O Hf O O Hf O Hf Hf Hf O O Hf Hf O Hf O O O O O Hf O O O O O Hf Hf Hf O Hf O Hf O O O O O O Hf O O O O O Hf O Hf O Rb O Bi O O Bi Bi O Rb O Bi Rb Rb O O", "tags": "1110111010001000001010101001111100010000111001100100101001011110011001011121111112121222212121211222122211121122221211122121211222111122222211211111111111111111", "positions_angstrom": [[2.313, 0.342, 12.592], [8.471, 0.635, 9.37], [2.214, 5.831, 9.77], [2.651, 1.291, 7.384], [2.782, 7.362, 13.256], [9.775, 8.224, 12.059], [3.889, 8.396, 12.765], [8.625, 1.405, 6.275], [10.408, 1.999, 11.84], [2.862, 2.906, 7.315], [1.826, 6.92, 8.668], [10.411, 3.842, 6.225], [4.808, 7.792, 15.943], [6.499, 3.457, 7.548], [7.624, 4.631, 7.592], [4.256, 3.054, 6.393], [7.015, 5.874, 6.768], [8.949, 10.359, 5.852], [5.401, 8.25, 13.414], [7.37, 8.236, 5.726], [8.922, 8.829, 15.036], [3.783, 0.12, 7.422], [1.916, 4.239, 9.809], [3.461, 9.398, 6.391], [9.254, 8.254, 10.586], [7.291, 8.768, 8.933], [8.755, 1.414, 7.918], [8.213, 2.366, 12.96], [0.596, 3.887, 14.832], [9.381, 5.092, 9.904], [0.984, 10.497, 13.384], [5.889, 8.553, 15.008], [2.096, 7.242, 5.521], [6.136, 8.044, 8.043], [7.091, 1.838, 5.789], [2.891, 1.817, 12.803], [9.135, 4.276, 7.138], [0.604, 6.722, 6.009], [6.324, 7.329, 6.579], [3.176, 3.6, 8.773], [3.519, 9.921, 13.202], [9.477, 9.418, 16.425], [8.272, 1.903, 10.34], [7.843, 4.937, 9.156], [9.776, 2.42, 5.643], [7.63, 8.019, 10.313], [1.709, 8.347, 9.468], [1.421, 3.504, 6.808], [3.222, 7.095, 7.844], [0.277, 4.251, 9.428], [3.409, 7.758, 6.366], [8.639, 8.682, 7.974], [8.988, 2.703, 11.591], [4.869, 7.239, 5.857], [3.93, 8.432, 11.078], [10.0, 7.893, 5.744], [8.78, 8.806, 6.325], [2.24, 10.45, 10.997], [7.026, 10.352, 9.18], [9.016, 4.332, 11.299], [2.967, 3.447, 12.743], [7.457, 8.007, 15.128], [1.964, 3.998, 13.921], [5.224, 0.85, 7.197], [3.758, 9.966, 8.883], [4.466, 3.926, 12.793], [2.226, 3.783, 11.283], [0.204, 5.249, 5.388], [0.657, 6.54, 7.626], [2.911, 9.294, 10.103], [5.748, 2.313, 6.676], [9.412, 9.885, 10.015], [0.875, 4.347, 16.365], [8.915, 3.465, 20.088], [7.763, 3.764, 24.782], [10.103, 7.741, 14.699], [7.318, 7.273, 19.532], [4.855, 5.356, 20.701], [4.807, 8.953, 20.639], [2.777, 10.138, 17.316], [3.603, 6.801, 20.19], [2.514, 7.268, 24.776], [9.826, 8.91, 20.714], [10.205, 3.766, 24.725], [2.977, 9.174, 19.984], [7.765, 7.262, 24.777], [2.507, 10.767, 24.779], [10.159, 9.019, 22.768], [8.91, 9.016, 24.355], [0.569, 9.059, 19.058], [6.323, 10.763, 23.254], [0.692, 5.696, 18.992], [8.911, 2.013, 24.357], [0.768, 7.248, 21.092], [7.436, 5.51, 22.965], [1.032, 10.874, 21.107], [0.028, 2.373, 14.911], [3.657, 2.015, 24.355], [4.909, 2.014, 22.77], [7.438, 2.011, 22.969], [9.853, 1.111, 13.614], [4.91, 9.013, 22.768], [3.657, 9.016, 24.352], [3.66, 5.516, 24.356], [10.208, 1.949, 20.619], [5.676, 10.739, 21.049], [2.29, 7.145, 17.406], [1.074, 7.268, 23.249], [9.299, 10.389, 18.13], [6.032, 7.311, 21.14], [6.323, 7.262, 23.254], [7.437, 9.015, 22.967], [4.909, 5.514, 22.772], [10.161, 2.015, 22.769], [9.014, 10.779, 20.358], [10.206, 7.268, 24.722], [1.925, 7.407, 19.336], [7.686, 0.744, 17.594], [3.528, 1.387, 19.423], [2.187, 9.019, 22.96], [2.188, 2.018, 22.963], [10.049, 4.988, 14.242], [6.322, 3.761, 23.255], [7.406, 3.954, 18.844], [1.071, 10.768, 23.25], [0.697, 3.756, 21.142], [4.961, 2.19, 20.547], [10.201, 10.768, 24.724], [1.074, 3.767, 23.252], [2.512, 3.767, 24.78], [6.276, 3.798, 21.13], [8.608, 5.76, 19.086], [6.08, 5.558, 19.041], [5.857, 8.794, 18.925], [4.948, 10.763, 24.722], [8.91, 5.512, 24.352], [4.954, 3.763, 24.728], [4.956, 7.267, 24.728], [7.759, 10.764, 24.787], [2.188, 5.517, 22.965], [3.737, 3.813, 20.508], [10.013, 5.387, 20.609], [10.16, 5.513, 22.766], [2.024, 10.717, 19.081], [8.692, 7.25, 21.054], [5.756, 1.192, 13.045], [9.76, 6.692, 9.996], [2.734, 8.526, 15.967], [8.56, 8.697, 18.951], [0.288, 1.34, 18.68], [5.693, 10.71, 17.607], [0.484, 6.735, 13.113], [5.859, 10.116, 15.451], [7.074, 4.685, 14.447], [5.984, 2.511, 18.803], [9.879, 5.669, 17.077], [5.196, 5.639, 10.769], [3.053, 4.006, 17.821], [8.67, 10.069, 14.031], [8.294, 4.173, 17.079]]}, "run_times": ["melt and quench of 2 cells with the learned potential PET-MAD, 64 runs (160 atoms): 1,852 to 6,949 s each on 4 vCPUs (AMD EPYC, Intel Xeon).", "r²SCAN relaxation, 125 runs (160 atoms): 99 to 931 s each on 16 vCPUs (AMD EPYC, Intel Xeon).", "HSE06 single point, 3 runs (160 atoms): 389 to 431 s each on 16 vCPUs (AMD EPYC)."]}